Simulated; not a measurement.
{"formula": "Mg3Pt2In", "space_group": "Cmmm", "property": "optical response and colour of a metal", "method": {"name": "r²SCAN", "program": "dft", "known_error": "In our tests on 21 metals, its reflectance near 633 nm missed the measured one by 4 percentage points in the median, but by 19 to 28 in copper, TiN and AuAl₂, and in an earlier test by 38 in VN."}, "notes": ["The spectrum is that of independent particles, without local fields or spin–orbit coupling. The free electrons' damping isn't calculated, but taken as 0.1 eV. The transitions between bands are smeared by 0.1 eV, and their lifetimes, which would smooth peaks and dips, are left out.", "A reflectance is a flat surface's at normal incidence, and the colour is that of its mirror reflection in daylight. They and ε are means over polarisations. The film is free-standing and has that mean ε, and the sunlight is AM1.5G. The sphere is far smaller than the wavelength, and a value for a range is a mean over photon energy.", "The lowest plasmon is taken as the first energy at which ε₁ rises through zero with an ε₂ under 2, or under 5 if that zero is sharp. The strongest peak of energy loss can lie far higher. Over 8 eV ε₁ often grazes zero, so the plasmon can be many eV wide, and another zero could have counted. Its energy hasn't been tested against measurement."], "structure": {"cell": {"a": 4.264, "b": 12.877, "c": 3.783}, "sites": [["Mg", "2a", 0, 0, 0], ["Mg", "4j", 0, 0.1786, 0.5], ["Pt", "4i", 0, 0.3374, 0], ["In", "2c", 0.5, 0, 0.5]], "relaxed_in": "r²SCAN", "starting_structure": "a calculated one from the Alexandria database"}, "values": {"unscreened_plasma_energy_of_free_electrons_eV": 6.08, "least_unscreened_plasma_energy_over_polarisations_eV": 5.8, "polarisation_of_plasmon_and_onset": "none, as they are those of the mean ε", "lowest_plasmon_eV": 12.92, "interband_onset_eV": null, "reflectance_percent": {"450 nm": 58, "550 nm": 60, "633 nm": 65, "650 nm": 68}, "permittivity_at_633_nm": {"ε1": -10, "ε2": 13}, "interband_ε2": {"0.5 eV": 77, "0.75 eV": 57, "1 eV": 41, "1.25 eV": 30, "1.5 eV": 22, "2 eV": 12, "3 eV": 9.5, "5 eV": 5.6}, "plasmonic_quality_−ε1/ε2_at_633_nm": 0.81, "colour_CIELAB": {"L*": 82, "a*": 1, "b*": 3, "C*": 3}, "sunlight_absorbed_by_an_opaque_piece_percent": 29, "daylight_through_a_10_nm_film_percent": 30, "width_of_hyperbolic_range_eV": 0.0, "absorption_of_a_small_sphere_in_water_um2_per_um3": {"400 to 700 nm": 21, "700 to 1350 nm": 3.4}, "mean_interband_ε2_from_800_to_2500_nm": 44}, "ground_state": {"method": "r²SCAN", "program": "dft", "energy_above_hull_meV_per_atom": 117, "magnetic_order": "none"}, "notes_on_the_results": {"notes": ["The free electrons' plasma energy is 6.08 eV (6.4 along a, 6.1 along b and 5.8 along c). With the transitions between bands, the lowest plasmon lies at 12.92 eV, where the mean ε₁ rises through zero and ε₂, with the free electrons' part, is 1.3.", "The mean ε₂ of the transitions between bands is already over 1 at 0.3 eV, the lowest energy that is looked at, so no onset is given. A clear window, in which it stays under 1 just above the plasmon, is looked for only where the plasmon lies under 5 eV.", "At 633 nm, by axis, ε is −8.9 + 9.8i along a, −5.5 + 12i along b and −17 + 16i along c. Depending on the polarisation, it reflects 66% along a, 57% along b and 74% along c, a contrast of 17 points.", "The absorption of a small sphere of it in water has no strong, clear peak between 0.5 and 5 eV, but rises to 94 μm² per μm³ by 5 eV. The sphere's plasmon needs ε₁ near −3.5 and a small ε₂.", "The remaining notes are on the crystal's structure and ground state.", "Another structure of this formula, one built by analogy with a form of Mg₃Pt₂Al, in space group Fd-3m, lies 81 meV per atom below the crystal."]}, "run_times": {"this_property": ["r²SCAN single point with independent-particle optics (6 atoms, 576 k-points, 288-point k-mesh for the optics, 83 bands, k·p interpolation between the k-points): 72 s on 4 vCPUs (Intel Xeon)."]}}